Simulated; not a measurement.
{"formula": "Ca2In", "space_group": "Pnma", "property": "pair of antisites", "of": {"defect": "Ca and In on each other's sites", "charge": 0}, "method": {"name": "r²SCAN supercell, relaxed in a fixed cell", "program": "dft", "known_error": "It wasn't checked against measurement; in our tests larger cells changed it by up to 0.52 eV, and may change it by more where the two atoms aren't neighbours or leave their sites."}, "notes": ["An element's sites are numbered in the order in which the structure lists them."], "caution": "The crystal's structure or ground state is in some doubt; see the notes after the results.", "values": {"energy_to_exchange_two_nearby_atoms_eV": null}, "structure": {"cell": {"a": 7.24, "b": 5.368, "c": 9.917}, "sites": [["Ca", "4c", 0.0331, 0.25, 0.2008], ["Ca", "4c", 0.1738, 0.25, 0.5665], ["In", "4c", 0.2264, 0.25, 0.8888]], "relaxed_in": "r²SCAN", "starting_structure": "a measured one from the Crystallography Open Database"}, "ground_state": {"method": "r²SCAN", "program": "dft", "energy_above_hull_meV_per_atom": 0, "magnetic_order": "none"}, "notes_on_the_results": {"notes": ["Its energy isn't settled. One Ca lies 6.5 Å away, about as far as the supercell reaches, yet its bond to one In, which is 4.8 Å from the defect, goes from 3.70 to 3.99 Å. So the distortion may be that of the defect and its copies together, and a lone one's may differ. In a supercell of 48 atoms that repeats every 12.3 Å, the calculation gave 1.60 eV for the exchange of Ca1–In (3.39 Å). A lone swap's energy in this crystal may be very different, so nothing here counts as a value. A learned potential (PET-OMat) gave DFT its first guess.", "The remaining notes are on the crystal's structure and ground state.", "Learned potentials relaxed some other structures of this formula and put them higher, and DFT didn't calculate them, so one may still be lower."]}, "run_times": {"this_property": ["The learned potential PET-OMat, relaxations of a supercell with an antisite pair (48 atoms, 5 defect positions): 30 s on 16 vCPUs (AMD EPYC).", "r²SCAN relaxation in a fixed cell, 6 runs (48 atoms, 16 k-points): from 58 s (5 steps) to 80 s (8 steps) on 16 vCPUs (AMD EPYC), summing to 6.5 min.", "r²SCAN single point, 3 runs: from 15 s (12 atoms, 420 k-points) to 3.6 min (48 atoms, 105 k-points) on 16 vCPUs (AMD EPYC), summing to 6.6 min.", "r²SCAN single point (12 atoms, 64 k-points): 14 s on 4 vCPUs (AMD EPYC).", "Together these used 3.7 vCPU-hours.", "Its runs, timed or not, include those on the perfect crystal."]}}